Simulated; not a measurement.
{"formula": "LaGaF6", "space_group": "R-3m", "property": "spin–orbit splittings at the band edges", "method": {"name": "r²SCAN with spin–orbit coupling", "program": "dft", "known_error": "In our tests on 11 semiconductors with no atom heavier than tellurium, r²SCAN's split-off energies were typically 5% under the measured ones (in Carrier and Wei, arXiv:cond-mat/0403409), while its gaps are usually too narrow, and its spin splittings have had only one test against measurement (Sakano et al., arXiv:1205.3005)."}, "notes": ["The bands, and so the gap, were made self-consistent with spin–orbit coupling, with no atom moved.", "The crystal has an inversion, which with time reversal keeps every level twofold, so no band's spins are split.", "The remaining notes are on the crystal's structure and ground state.", "The gap of a halide in r²SCAN is typically 25 to 35% too narrow, by our tests."], "structure": {"cell": {"a": 6.996, "c": 6.836}, "sites": [["La", "3a", 0, 0, 0], ["Ga", "3b", 0, 0, 0.5], ["F", "18h", 0.1207, 0.8793, 0.6723]], "relaxed_in": "r²SCAN", "starting_structure": "a calculated one from the Alexandria database"}, "values": {"r²SCAN_gap_without_the_coupling_eV": 5.79, "r²SCAN_gap_with_the_coupling_eV": 5.74, "valence_top_at": "Γ", "conduction_bottom_at": "Γ", "valence_spin_splitting_meV": 0, "valence_spin_splitting_coefficient_α_eV_Å": 0, "conduction_spin_splitting_meV": 0, "conduction_spin_splitting_coefficient_α_eV_Å": 0}, "ground_state": {"method": "r²SCAN", "program": "dft", "energy_above_hull_meV_per_atom": 49, "magnetic_order": "none"}, "notes_on_the_results": {"notes": ["Without the coupling, neither edge is a threefold level that lies clear of the other bands, so no split-off energy is given."]}, "run_times": {"this_property": ["r²SCAN+SOC single point with band energies (8 atoms, 100 k-points, with a search for the band edges over many further k-points): 9 s on 16 vCPUs (AMD EPYC)."]}}